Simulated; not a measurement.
{"material": "amorphous SiO₂/largely crystalline HfO₂ with an oxide layer of 75% Pb and 25% Ta", "family": "dipole layers between amorphous silica and largely crystalline hafnia", "design": {"dopant": "Pb", "codopant": "Ta", "share": 25}, "added_cations_1e14_per_cm2": {"Pb": 5.44, "Ta": 1.81}, "method": "Learned potentials made this structure. NEP89 quenched the two films, and PET-MAD relaxed them, and then, with every mass set to 25 u, melted the middle of the stack at 5000 K, held it at 3200 K for 4.5 ps, cooled it to 1400 K in 9 ps and then to 100 K, and relaxed it. r²SCAN at 500 eV (PAW, Γ point, dipole correction) then relaxed it for up to 12 steps, towards 0.12 eV/Å. Atoms tagged 0 stayed where the potentials put them, and those tagged 2 moved as one body. The undoped stacks' and crystalline oxides' values were calculated beforehand in the DFT code, with the same PAW files. A threshold shift is the vacuum step of a blank, which is the same stack with a layer of HfO₂, less this stack's.", "check_against_measurements": "This method missed its check: for six elements, differences between mean shifts were 0.32 V off, where 0.25 was allowed and predicting no change gives 0.44. That supports a large change's direction, and not its size. The other quantities are unchecked. No measured shift was compared for Pb.", "limits": "There is no silicon channel, gate metal or fixed charge, and the layer was put at the interface by hand. The potentials have no explicit long-range electrostatics. PET-MAD's energies favour large dipoles more than r²SCAN's do, so it probably exaggerates differences between layers. The slab's free faces can set its gap. The melt's height is fixed by an assumed volume for each oxide, which the added thickness mostly repeats.", "note": "This is one small glass. Its step scatters from glass to glass by 0.6 to 1.2 V, depending on the layer, so only the mean of many is a prediction. A state's shares are as the DFT code divides it among the atoms, and another division would give other shares.", "zero_of_the_shifts": "The blank only adds HfO₂ to HfO₂, which should shift nothing, yet its vacuum step lies 0.26 ± 0.05 V from that of the stack with no layer, for an unknown cause. So the zero of these shifts is unsure by about that much, and those from the blank were mostly more negative than the measured ones.", "threshold_shift_of_all_cells_V": {"mean": -0.718, "standard_error": 0.073, "cells": 128, "mean_from_the_stack_with_no_layer": -0.453}, "r2SCAN": {"vacuum_step_hafnia_less_silica_eV": -1.608, "slab_gap_eV": 3.548, "highest_filled_state_shares": {"O": 0.73, "Si": 0.02, "Hf": 0.01, "Ta": 0.01, "Pb": 0.24}, "lowest_empty_state_shares": {"O": 0.38, "Si": 0.01, "Hf": 0.11, "Ta": 0.06, "Pb": 0.43}, "threshold_shift_V": 0.083, "largest_force_left_eV_per_angstrom": 0.703, "dopants": {"Pb": {"effective_coordination_number": 3.42, "oxygen_bond_angstrom": 2.33, "share_of_its_oxygens_on_Si": 0.47, "share_of_its_oxygens_on_Hf": 0.58}, "Ta": {"effective_coordination_number": 4.76, "oxygen_bond_angstrom": 1.928, "share_of_its_oxygens_on_Si": 0.3, "share_of_its_oxygens_on_Hf": 0.5}}, "Si_O_Si_bridges": 39, "oxygens_on_one_Si": 19, "O_O_bonds": 0}, "structure_from_the_learned_potentials": {"cell_angstrom": [10.5, 10.5, 30.0], "elements": "O Si Si O O O Si O O O O Si O Si Si O Si Si O O O Si Si O O O O O O O O O Si O O O Si Si O O O Si O O O O Si O Si O Si O O O O Si O O Si Si O O Si Si O O Si O Si O O O Hf O O Hf O O Hf O O O Hf Hf Hf O O Hf O O Hf O O Hf O O O Hf O O O O O O Hf Hf O O O O O O O O O O O Hf Hf O O O O O O Hf Hf O O Hf O O Hf Hf Hf O O O O Hf O Hf Hf Hf O O O O O O Ta O Pb O O Ta O Pb O Pb Pb Pb Pb", "tags": "1101111001111010111110111011011110010100000000110000011001111100100100001221221122211221221112221111111221112112122212211121221222112222211112211111111111111111111", "positions_angstrom": [[0.547, 3.011, 12.228], [1.937, 8.205, 9.573], [0.545, 3.571, 8.996], [1.167, 0.607, 18.552], [10.213, 4.458, 10.045], [9.058, 9.694, 10.791], [9.268, 1.388, 15.589], [4.433, 6.752, 5.41], [5.133, 9.379, 5.905], [8.323, 0.074, 15.403], [4.853, 5.462, 9.658], [8.77, 4.928, 10.577], [7.439, 7.257, 14.156], [8.955, 9.348, 7.046], [1.449, 1.193, 17.025], [5.259, 4.156, 5.465], [10.466, 9.365, 11.6], [7.217, 5.914, 15.017], [8.926, 1.172, 19.143], [4.928, 1.469, 10.375], [8.854, 4.909, 12.18], [8.358, 6.497, 8.3], [4.437, 9.05, 11.227], [2.626, 1.916, 11.766], [9.85, 1.614, 10.374], [4.256, 7.725, 7.847], [8.726, 6.461, 9.892], [10.036, 8.759, 13.011], [6.817, 6.023, 8.223], [0.245, 0.772, 16.002], [4.878, 7.719, 11.969], [9.019, 6.155, 18.781], [5.909, 0.444, 9.584], [9.848, 2.943, 8.022], [9.446, 10.3, 8.26], [4.228, 10.306, 12.277], [4.066, 5.213, 5.844], [0.91, 1.791, 11.142], [5.896, 3.523, 7.876], [5.955, 1.586, 5.95], [10.474, 4.151, 5.733], [6.244, 3.152, 6.33], [1.408, 8.662, 8.083], [2.59, 8.597, 5.842], [10.284, 9.016, 6.12], [8.441, 7.936, 7.62], [4.143, 1.381, 11.819], [4.815, 2.332, 12.94], [6.064, 0.06, 6.564], [7.864, 3.404, 6.143], [1.165, 8.214, 6.55], [2.559, 4.74, 5.396], [1.379, 4.453, 7.899], [7.443, 0.924, 9.614], [1.507, 2.533, 9.74], [1.242, 4.994, 6.347], [0.971, 6.608, 6.379], [2.516, 6.671, 9.45], [3.702, 2.353, 19.757], [8.989, 0.435, 9.71], [5.788, 9.507, 10.362], [7.323, 4.29, 10.033], [9.262, 3.897, 6.808], [3.867, 6.323, 8.636], [3.182, 9.066, 10.186], [5.434, 0.229, 8.064], [4.122, 8.143, 6.249], [0.752, 8.267, 10.662], [6.134, 4.733, 8.937], [9.126, 5.378, 7.45], [7.634, 10.082, 6.407], [3.843, 5.244, 7.442], [5.571, 10.274, 20.515], [5.474, 7.715, 22.788], [5.472, 10.438, 22.594], [9.953, 3.883, 13.634], [8.973, 7.714, 22.786], [7.225, 5.228, 24.549], [9.051, 10.105, 20.411], [3.759, 3.626, 16.864], [8.976, 10.438, 22.594], [0.223, 2.787, 24.599], [8.973, 3.935, 24.176], [8.912, 5.023, 20.472], [8.728, 4.602, 17.055], [3.722, 5.229, 24.549], [8.971, 2.464, 22.786], [0.196, 7.505, 19.182], [3.722, 8.037, 24.601], [7.223, 2.787, 24.604], [0.153, 2.35, 19.375], [7.215, 9.181, 20.506], [6.591, 3.737, 17.556], [8.975, 9.184, 24.178], [0.224, 8.036, 24.6], [0.224, 10.479, 24.551], [1.837, 8.528, 18.64], [1.86, 5.057, 20.484], [1.286, 4.196, 14.636], [3.864, 9.278, 20.311], [10.448, 5.352, 16.545], [7.187, 6.364, 20.889], [0.226, 6.38, 20.906], [0.222, 5.229, 24.549], [1.974, 3.934, 24.175], [1.817, 4.677, 16.676], [5.985, 0.717, 18.608], [9.239, 8.831, 18.765], [7.223, 10.477, 24.551], [5.617, 1.31, 15.717], [3.574, 1.397, 18.494], [8.975, 5.188, 22.591], [8.372, 4.755, 14.831], [1.974, 10.437, 22.594], [5.474, 5.189, 22.593], [5.474, 2.464, 22.788], [9.027, 3.612, 18.866], [5.474, 3.935, 24.176], [7.223, 6.6, 23.075], [2.324, 3.18, 19.859], [7.46, 6.208, 16.615], [7.236, 3.883, 20.545], [1.974, 2.463, 22.786], [0.316, 1.046, 20.922], [3.723, 2.788, 24.602], [3.723, 1.348, 23.077], [7.218, 2.387, 19.169], [7.224, 8.036, 24.603], [1.972, 5.188, 22.592], [1.974, 9.184, 24.176], [0.119, 3.857, 20.74], [0.336, 8.976, 20.679], [0.222, 6.599, 23.075], [5.474, 9.185, 24.178], [0.222, 1.348, 23.076], [1.973, 7.715, 22.784], [3.723, 10.478, 24.552], [7.063, 1.251, 20.942], [3.763, 1.25, 20.955], [2.006, 10.01, 20.206], [3.687, 5.907, 20.907], [7.222, 1.349, 23.077], [3.723, 6.6, 23.075], [5.56, 5.176, 20.456], [1.493, 5.694, 18.625], [9.259, 2.114, 14.107], [4.684, 9.242, 16.99], [8.845, 2.575, 16.58], [3.351, 6.044, 16.487], [5.006, 3.277, 19.759], [5.106, 4.862, 16.92], [5.273, 5.857, 18.555], [2.721, 8.232, 16.537], [1.162, 2.785, 17.414], [5.716, 5.247, 15.088], [4.65, 0.576, 17.079], [0.9, 0.2, 11.658], [2.906, 3.942, 12.881], [2.796, 0.658, 16.309], [7.177, 7.766, 18.53], [9.382, 8.574, 15.07], [6.59, 0.976, 13.815], [7.139, 7.596, 11.876]]}, "structure_after_r2SCAN": {"cell_angstrom": [10.5, 10.5, 30.0], "elements": "O Si Si O O O Si O O O O Si O Si Si O Si Si O O O Si Si O O O O O O O O O Si O O O Si Si O O O Si O O O O Si O Si O Si O O O O Si O O Si Si O O Si Si O O Si O Si O O O Hf O O Hf O O Hf O O O Hf Hf Hf O O Hf O O Hf O O Hf O O O Hf O O O O O O Hf Hf O O O O O O O O O O O Hf Hf O O O O O O Hf Hf O O Hf O O Hf Hf Hf O O O O Hf O Hf Hf Hf O O O O O O Ta O Pb O O Ta O Pb O Pb Pb Pb Pb", "tags": "1101111001111010111110111011011110010100000000110000011001111100100100001221221122211221221112221111111221112112122212211121221222112222211112211111111111111111111", "positions_angstrom": [[0.344, 2.905, 12.214], [1.883, 8.2, 9.567], [0.545, 3.571, 8.996], [0.696, 0.108, 18.29], [10.223, 4.466, 10.047], [8.955, 9.567, 10.746], [8.85, 0.859, 15.254], [4.433, 6.752, 5.41], [5.133, 9.379, 5.905], [7.931, -0.371, 14.745], [4.863, 5.481, 9.67], [8.784, 4.948, 10.587], [6.824, 6.61, 13.747], [8.955, 9.348, 7.046], [0.951, 0.625, 16.732], [5.259, 4.156, 5.465], [10.347, 9.22, 11.554], [6.472, 5.283, 14.539], [8.29, 0.636, 18.719], [4.788, 1.436, 10.32], [8.848, 4.905, 12.188], [8.358, 6.497, 8.3], [4.23, 9.122, 11.243], [2.414, 1.802, 11.754], [9.735, 1.537, 10.363], [4.256, 7.725, 7.847], [8.742, 6.459, 9.881], [9.999, 8.501, 12.938], [6.817, 6.023, 8.223], [-0.35, 0.104, 15.89], [4.475, 7.725, 11.949], [8.357, 5.617, 18.259], [5.816, 0.394, 9.608], [9.848, 2.943, 8.022], [9.446, 10.3, 8.26], [4.135, 10.371, 12.298], [4.066, 5.213, 5.844], [0.763, 1.69, 11.146], [5.896, 3.523, 7.876], [5.955, 1.586, 5.95], [10.474, 4.151, 5.733], [6.244, 3.152, 6.33], [1.408, 8.662, 8.083], [2.59, 8.597, 5.842], [10.284, 9.016, 6.12], [8.441, 7.936, 7.62], [3.955, 1.4, 11.741], [4.57, 2.524, 12.728], [6.064, 0.06, 6.564], [7.864, 3.404, 6.143], [1.165, 8.214, 6.55], [2.559, 4.74, 5.396], [1.379, 4.453, 7.899], [7.354, 0.837, 9.662], [1.406, 2.466, 9.746], [1.242, 4.994, 6.347], [0.971, 6.608, 6.379], [2.537, 6.688, 9.465], [3.034, 1.824, 19.304], [8.902, 0.344, 9.718], [5.621, 9.464, 10.385], [7.305, 4.319, 10.059], [9.262, 3.897, 6.808], [3.867, 6.323, 8.636], [3.02, 9.195, 10.163], [5.434, 0.229, 8.064], [4.122, 8.143, 6.249], [0.67, 8.156, 10.61], [6.134, 4.733, 8.937], [9.126, 5.378, 7.45], [7.634, 10.082, 6.407], [3.843, 5.244, 7.442], [4.888, 9.689, 20.069], [4.776, 7.139, 22.342], [4.775, 9.862, 22.148], [9.707, 3.714, 13.648], [8.276, 7.138, 22.34], [6.528, 4.652, 24.103], [8.315, 9.57, 19.978], [3.123, 3.159, 16.458], [8.278, 9.862, 22.148], [-0.475, 2.212, 24.153], [8.276, 3.36, 23.73], [8.234, 4.493, 19.998], [7.96, 3.912, 16.594], [3.025, 4.653, 24.103], [8.274, 1.888, 22.34], [-0.524, 7.025, 18.754], [3.025, 7.461, 24.155], [6.526, 2.211, 24.158], [-0.489, 1.801, 18.987], [6.5, 8.576, 20.03], [5.919, 3.176, 17.165], [8.277, 8.609, 23.732], [-0.474, 7.461, 24.154], [-0.473, 9.903, 24.105], [1.144, 7.986, 18.266], [1.172, 4.548, 20.032], [1.186, 4.194, 14.337], [3.186, 8.686, 19.932], [9.704, 4.352, 15.698], [6.548, 5.782, 20.472], [-0.468, 5.839, 20.451], [-0.475, 4.653, 24.103], [1.277, 3.359, 23.729], [1.28, 4.14, 16.353], [5.319, 0.163, 18.213], [8.558, 8.35, 18.304], [6.526, 9.902, 24.105], [5.056, 0.903, 15.366], [2.986, 1.048, 17.918], [8.278, 4.612, 22.145], [7.439, 3.946, 14.364], [1.277, 9.862, 22.148], [4.777, 4.613, 22.147], [4.777, 1.888, 22.342], [8.408, 3.07, 18.401], [4.777, 3.359, 23.73], [6.526, 6.024, 22.629], [1.679, 2.695, 19.42], [6.7, 5.528, 16.155], [6.606, 3.311, 20.083], [1.277, 1.887, 22.34], [-0.391, 0.488, 20.516], [3.026, 2.212, 24.156], [3.026, 0.772, 22.631], [6.576, 1.818, 18.71], [6.527, 7.461, 24.157], [1.275, 4.613, 22.146], [1.276, 8.609, 23.73], [-0.546, 3.318, 20.314], [-0.416, 8.421, 20.292], [-0.475, 6.023, 22.629], [4.777, 8.609, 23.732], [-0.475, 0.773, 22.63], [1.276, 7.139, 22.338], [3.026, 9.903, 24.106], [6.432, 0.639, 20.505], [3.007, 0.668, 20.454], [1.324, 9.42, 19.896], [2.999, 5.347, 20.45], [6.525, 0.773, 22.631], [3.026, 6.024, 22.629], [4.912, 4.61, 20.04], [0.693, 5.161, 18.133], [9.258, 1.838, 14.053], [4.147, 8.71, 16.582], [8.0, 1.847, 16.22], [2.822, 5.594, 16.357], [4.345, 2.725, 19.42], [4.457, 4.439, 16.518], [4.773, 5.37, 18.19], [2.169, 7.774, 16.164], [0.568, 2.215, 16.996], [4.899, 4.79, 14.635], [4.079, 0.066, 16.622], [0.727, 0.083, 11.654], [2.614, 4.049, 12.539], [2.195, 0.031, 15.884], [6.485, 7.254, 17.962], [8.953, 8.206, 14.731], [6.403, 1.614, 13.745], [6.593, 7.244, 11.61]]}, "run_times": ["melt and quench of 2 cells with the learned potential PET-MAD, 64 runs (163 atoms): 2,686 to 6,185 s each on 4 vCPUs (AMD EPYC).", "r²SCAN relaxation, 128 runs (163 atoms): 104 to 767 s each on 16 vCPUs (AMD EPYC, Intel Xeon).", "HSE06 single point, 4 runs (163 atoms): 394 to 766 s each on 16 vCPUs (AMD EPYC, Intel Xeon)."]}